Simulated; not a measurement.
{"formula": "Sr4GeP", "space_group": "P4/mmm", "property": "Bader charges", "method": {"name": "r²SCAN, with Bader's analysis of the density", "program": "our DFT code", "known_error": "In our tests on over 100 crystals, our DFT code's and VASP's mean charges of an element differed by 0.01 e in the median, and by about 0.3 e at most, in perchlorates, where our DFT code's match a calculation with all the electrons."}, "notes": ["A Bader charge is not an oxidation state: in a salt it's usually smaller, and in an alloy it also counts how the atoms share the space.", "Our own script averages the atoms' charges, and gives any maximum of the density on a bond between two like atoms of a non-metal or metalloid to those atoms.", "Electrons between the atoms, as in an electride, count as an atom's unless the density has a maximum there."], "caution": "The crystal's structure or ground state is in some doubt; see the notes after the results.", "structure": {"cell": {"a": 5.268, "c": 7.436}, "sites": [["Sr", "4i", 0, 0.5, 0.2538], ["Ge", "1a", 0, 0, 0], ["P", "1d", 0.5, 0.5, 0.5]], "relaxed_in": "r²SCAN", "starting_structure": "a calculated one from the Alexandria database"}, "values": {"mean_charges_e": {"Sr": 1.28, "Ge": -2.77, "P": -2.33}, "mean_basin_volumes_Å3": {"Sr": 23.8, "Ge": 61.3, "P": 49.7}}, "ground_state": {"method": "r²SCAN", "program": "our DFT code", "energy_above_hull_meV_per_atom": 25, "magnetic_order": "ferromagnetic", "kind_of_order_is_decided_in_this_method": false}, "notes_on_the_results": {"notes": ["The remaining notes are on the crystal's structure and ground state.", "The magnetic order is undecided, since a rougher run with opposed spins, which are slight within the atomic spheres, ended near or below parallel spins and wasn't followed up. DFT often gives a metal weak moments that the real one lacks, so this one's may not be real."]}, "run_times": {"this_property": ["Our DFT code, r²SCAN single point with Bader charges, 2 runs (6 atoms, 490 k-points, spin-polarised): 55 s to 1.7 min each on 4 vCPUs (AMD EPYC)."]}}